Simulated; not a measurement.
{"formula": "Ba2Sr3InAl5", "space_group": "P-6m2", "property": "electric field gradients and quadrupole couplings", "method": {"name": "r²SCAN", "program": "dft", "known_error": "In our tests on 74 crystals, 83 quadrupole couplings of various elements lay typically 10% from the measured ones, and within 25% four times in five, though small ones can be far off."}, "notes": ["Spin–orbit coupling is left out, which can move the gradients at and beside In. In our tests it moved some heavy elements' by next to nothing, and Bi's in Bi₂Se₃ by over half."], "caution": "Some of these results are doubtful; see the notes after them.", "structure": {"cell": {"a": 6.024, "c": 10.857}, "sites": [["Ba", "2g", 0, 0, 0.328], ["Sr", "1c", "1/3", "2/3", 0], ["Sr", "2i", "2/3", "1/3", 0.1973], ["In", "1a", 0, 0, 0], ["Al", "2h", "1/3", "2/3", 0.3176], ["Al", "3k", 0.5117, 0.4883, 0.5]], "relaxed_in": "r²SCAN", "starting_structure": "a calculated one from the Open Quantum Materials Database"}, "values": {"sites": null}, "ground_state": {"method": "r²SCAN", "program": "dft", "energy_above_hull_meV_per_atom": 24, "magnetic_order": "none"}, "notes_on_the_results": {"notes": ["The gradients are for atoms at rest. Vzz is the tensor's principal value of largest size, in 10²¹ V/m², and η its asymmetry. C_Q is the size of eQVzz/h, for ²⁷Al, which has spin 5/2 and Q = +146.6 mb (Stone, IAEA, INDC(NDS)-0833, 2021). A site's number counts its element's sites in the structure's order. None is given as a value, since a gradient at Al didn't settle.", "The gradient at Al1 didn't settle, since its Vzz of about −0.13 changes by 0.06 on a coarser mesh of k-points.", "At Al2, Vzz = ±0.74 and η = 0.99, so ²⁷Al has C_Q = 2.61 MHz and its highest NQR line at 0.692 MHz. A coarser mesh of k-points changes it by 8%.", "By Löwdin's projections, Al2's p orbital along the axis of Vzz holds 0.66 electrons, and the two across it 0.76 each on average. These counts move charge from anions to cations, so they compare only between sites with like neighbours, and to about 0.03 electron. In our tests an imbalance of under 0.2 electron followed the gradient poorly.", "Vzz at other sites: Ba +2.14, Sr1 −2.26, Sr2 −2.23, In +2.14.", "At another element's site that isn't called unsure, a coarser mesh of k-points may change the gradient by up to a quarter, or by 0.04 × 10²¹ V/m² where it is small.", "The remaining notes are on the crystal's structure and ground state.", "The crystal lies 24 meV per atom above another structure of this formula, one from OQMD in space group P-6m2 too but with its atoms arranged differently."]}, "run_times": {"this_property": ["r²SCAN single point with electric field gradients (11 atoms, 726 k-points): 13 s on 16 vCPUs (Intel Xeon).", "r²SCAN single point with electric field gradients (11 atoms, 320 k-points): 25 s on 4 vCPUs (Intel Xeon).", "r²SCAN single point (11 atoms, 320 k-points): 21 s on 4 vCPUs (AMD EPYC).", "Together these used 6.5 vCPU-minutes."]}}